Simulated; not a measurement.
{"step": "AlFI* → AlF* + I*", "face": "Ni₂Al₃(10-11)", "about": "Part of a network of reactions for the thermal atomic layer deposition of Ni2Al3 on itself. The slab was cut from the crystal at rev-vdW-DF2's lattice (a = 4.023, c = 4.895 Å), and is 8.5 Å thick, with its lowest 56% of atoms held and Al outermost. In rev-vdW-DF2 it had the lowest surface energy of 27 endings of 9 low-index faces that aren't polar, each in its smallest cell, at chemical potentials midway between those of the film's equilibria with its two neighbouring solids. In rev-vdW-DF2's tests of this slab with Cl, CO and an adatom, a finer k-mesh than the energies' moved an energy of adsorption by up to 0.01 eV (0.9%), a wider cell (where the site was the same) by 0.01 eV (0.9%), and more held layers by 0.04 eV (2.9%), where the percentages are of those energies' mean size.", "method": "Plane-wave PAW DFT in our DFT code. rev-vdW-DF2 made the structures and vibrations, from starts that learned potentials proposed, and r²SCAN+rVV10, optB88-vdW and RPBE are single points on those structures. optB88-vdW is close kin to rev-vdW-DF2, so their agreement shows little, and RPBE has no dispersion, so it binds large fragments too weakly. A star marks what is adsorbed. Each fragment is alone in its cell on a clean face, where a film that grows is crowded and rough. Energies are electronic, with no zero-point energy unless they say so. The slab is Al60Ni30, with its lowest 50 atoms held, in a cell of 1.21 nm² by 25 Å, with a dipole correction. Its k-mesh is 2×2 shifted for structures and 3×3 for energies, which are extrapolated from a Gaussian smearing of 0.2 eV. Each energy had a search for lower electronic states. rev-vdW-DF2's also tested for a magnet, and the other methods have spin only where it found one. Wavenumbers are with the slab held still, so by the reduced mass the stretch of a bond to one of its atoms is too low, by up to about half where that atom is much the lighter. Reactants and products are each at their lowest found, and apart, from runs that aren't among those timed here. Atoms count as bonded within 1.22 times the sum of their covalent radii plus 0.1 Å, and hollows of different stacking aren't told apart.", "search": "The learned potential PET-MAD began 18 scans and 40 guesses with the bonds half made, and refined the lowest, which it also tried at 24 other places. Another learned potential climbed from 32 copies of the lowest tops. DFT tried 3 of the lowest paths, and a lower one may exist. Moves between sites and conformers are taken to be faster than the step. One calculator jumped between all these structures, which is the likely cause of any warning on its trajectory's energy.", "known_errors": ["Against 15 barriers of small molecules on Ru, Rh, Ir and NiAl, derived from measurements (three are those of functionals that match molecular beams, one of them RPBE), the mean absolute error was 0.41 eV (46% of the mean size) in rev-vdW-DF2, 0.50 (55%) in r²SCAN+rVV10, 0.35 (39%) in optB88-vdW and 0.16 (18%) in RPBE. On average rev-vdW-DF2 put the 7 from the gas 0.56 eV (77%) too low, the 5 splittings on the surface 0.29 eV (31%) too low and the 3 recombinations 0.28 eV (22%) too high. In rev-vdW-DF2, 29 differences between them of over 0.2 eV (0.87 on average) were 58% off, and 86% had the right sign. So rev-vdW-DF2 missed our pass mark (0.2 eV and 25%, with differences under 50% off and 85% right in sign). RPBE met it. Trends between faces are barely tested. No measured case had a halogen, a precursor or a large ligand, or was on Mo or a silicide.", "In all 26 whole reactions that were checked against tabulated enthalpies (of metal halides, carbonyls and RuO₄), all four methods put the way from the gaseous precursor to the film too far uphill, by a mean 1.6 to 1.9 eV a molecule (47% to 57% of the mean size). Their spread doesn't show this error, and how it's shared among the steps is unknown.", "A random 162 steps were searched again on PET-MAD alone, about three times as hard and from another seed. In rev-vdW-DF2 its top was over 0.1 eV lower (about 14% of a typical barrier) in 24, and that much higher in 11. Only 10 of the lower ones were converged saddles that lead to the products, and those were at most 0.5 eV lower.", "As a test of the program alone, VASP made r²SCAN+rVV10 single points on the same structures for 1099 steps of smaller fragments without spin. Its barriers differed from our DFT code's by a mean 0.004 eV (0.6% of their mean size), and by at most 0.03."], "outcome": "The top is a saddle that was converged on DFT's forces, with a negative curvature along its mode. DFT relaxations from its two sides gave the structures before and after it. Those could stop at 0.05 eV/Å, so either may be a shelf and no true minimum.", "top_above_the_reactants_eV": {"r²SCAN+rVV10": 0.22, "optB88-vdW": 0.29, "RPBE": 0.51}, "reaction_energy_eV": {"rev-vdW-DF2": -0.54, "r²SCAN+rVV10": -0.65, "optB88-vdW": -0.49, "RPBE": -0.65, "range": "0.16 eV, 27% of their mean size (0.16 eV without RPBE)", "signs": "agree"}, "rates": {"about": "By transition-state theory, at kT/h over the highest in free energy of the top and the two sides, with no tunnelling, diffusion or count of equivalent paths. Where two fragments meet, a constant is per site, and is to be multiplied by both coverages. The adsorbate's atoms vibrate harmonically on a rigid slab, with imaginary modes and those under 50 cm⁻¹ raised to that, which understates the entropy of what is loosely bound.", "°C": [200, 300, 400], "forward": {"rev-vdW-DF2_zero_point_change_to_the_top_eV": -0.01, "rev-vdW-DF2_prefactor_over_the_top_at_300_°C_per_s": "7.3e+11", "log10_rate_constant_per_s": {"rev-vdW-DF2": [9.2, 9.6, 10.0], "r²SCAN+rVV10": [9.7, 10.1, 10.4], "optB88-vdW": [8.9, 9.4, 9.8], "RPBE": [6.5, 7.5, 8.1], "range": [3.2, 2.6, 2.3], "range_without_RPBE": [0.8, 0.7, 0.6]}}, "backward": {"rev-vdW-DF2_zero_point_change_to_the_top_eV": -0.02, "rev-vdW-DF2_prefactor_over_the_top_at_300_°C_per_s": "7.9e+11", "log10_rate_constant_per_s": {"rev-vdW-DF2": [3.5, 5.0, 6.0], "r²SCAN+rVV10": [2.8, 4.4, 5.5], "optB88-vdW": [3.7, 5.1, 6.1], "RPBE": [-0.4, 1.8, 3.3], "range": [4.1, 3.3, 2.8], "range_without_RPBE": [0.9, 0.7, 0.6]}}}, "in_rev-vdW-DF2": {"apart": {"AlFI*": "Al to 2 Al; I to 1 Al", "AlF*": "Al to 4 Al", "I*": "I to 2 Al"}, "along_the_path": {"before": {"eV_against_the_top_on_the_structures_mesh": 0.0, "parting_Al1–I3_Å": 2.85, "bonded": "Al to 4 Al; F to 1 Al; I to 1 Al"}, "top": {"eV_against_the_top_on_the_structures_mesh": 0.0, "parting_Al1–I3_Å": 3.02, "bonded": "Al to 4 Al; F to 1 Al; I to 1 Al"}, "after": {"eV_against_the_top_on_the_structures_mesh": -0.43, "parting_Al1–I3_Å": 5.19, "bonded": "Al to 4 Al; F to 1 Al; I to 2 Al"}}, "at_the_top": {"bonds_to_the_slab_Å": {"Al1–Al(s)": [2.7, 2.73, 3.01, 3.07], "F2–Al(s)": [1.85], "I3–Al(s)": [2.79]}, "own_bonds_Å": {"Al1–F2": 1.88, "Al1–I3": 3.02}, "bader_charge_e": -0.98, "bader_charges_e": {"Al1": 0.69, "F2": -0.99, "I3": -0.67}, "work_function_eV": {"clean": 3.87, "with_it": 4.17}, "largest_move_of_a_slab_atom_Å": 0.16, "wavenumbers_cm-1": "7i 39 82 120 125 153 179 339 397", "structure_Å": "Al1 0.00 0.00 2.01; F2 -0.83 -1.68 1.87; I3 2.29 -1.83 2.75; Al(s) 1.20 1.45 0.04; Al(s) -1.03 -2.17 0.09; Al(s) 2.00 -1.13 0.07; Al(s) -1.55 1.03 0.06"}}, "run_times": ["a search for a fragment's poses with the learned potential PET-MAD (93 atoms): 512 s on 16 vCPUs (Intel Xeon).", "a search for a step's saddles with the learned potential PET-MAD (93 atoms): 653 s on 16 vCPUs (Intel Xeon).", "rev-vdW-DF2 search for a saddle and its ends in our DFT code, with the learned potential PET-MAD choosing the steps, 2 runs (93 atoms): 113 to 1,783 s each on 16 vCPUs (AMD EPYC).", "rev-vdW-DF2 relaxation of a slab in our DFT code (90 atoms): 31 s on 16 vCPUs (AMD EPYC).", "rev-vdW-DF2 single point on a slab in our DFT code, with a search for lower electronic states, 3 runs (90 to 93 atoms): 43 to 650 s each on 16 vCPUs (Intel Xeon).", "r²SCAN+rVV10 single point on a slab in our DFT code, with a search for lower electronic states, 2 runs (90 to 93 atoms): 124 to 135 s each on 16 vCPUs (AMD EPYC).", "optB88-vdW single point on a slab in our DFT code, with a search for lower electronic states, 2 runs (90 to 93 atoms): 32 to 73 s each on 16 vCPUs (AMD EPYC, Intel Xeon).", "RPBE single point on a slab in our DFT code, with a search for lower electronic states, 2 runs (90 to 93 atoms): 42 to 77 s each on 16 vCPUs (AMD EPYC, Intel Xeon).", "searches for saddles and their ends with a learned potential, and not DFT (93 atoms): 14 s on one shared H100.", "rev-vdW-DF2 force constants of an adsorbate by finite differences in our DFT code (93 atoms): 235 s on 16 vCPUs (AMD EPYC)."]}